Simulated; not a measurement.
{"formula": "Au", "space_group": "Fm-3m", "property": "dilute substitutional solute", "of": {"solute": "Ru"}, "method": {"name": "r²SCAN supercell, relaxed in a fixed cell and corrected for its strain", "program": "dft", "known_error": "In pure non-magnetic metals, plain r²SCAN missed 22 measured heats of solution by 0.13 eV on average and up to 0.5, 32 changes of volume by 0.6 Å³ and up to 3.8, with transition metals' the worst, and 18 bindings with a vacancy by 0.07 eV and up to 0.2, and all three heats at saturation were 0.3 to 0.7 eV too high."}, "notes": ["One atom of Ru took the place of one of Au in a supercell of 48 atoms that repeats every 10.1 Å, and the atoms were relaxed in the fixed cell.", "No site between the atoms was calculated. Each relaxation kept its starting symmetry, so a lower form with less would have been missed. Zero-point motion and the entropy of vibrations are left out.", "The values leave out spin–orbit coupling."], "caution": "Some of these results are doubtful; see the notes after them.", "structure": {"cell": {"a": 4.124}, "sites": [["Au", "4a", 0, 0, 0]], "relaxed_in": "r²SCAN", "starting_structure": "a measured one from the Crystallography Open Database"}, "values": {"replaces": "Au", "heat_of_solution_from_its_element_eV": 1.37, "heat_of_solution_at_saturation_eV": 1.37, "change_of_volume_Å3_per_solute_atom": -2.6, "solute_moment_μB": 1.8, "strongest_binding_with_a_neighbouring_vacancy_eV": -0.15}, "ground_state": {"method": "r²SCAN", "program": "dft", "energy_above_hull_meV_per_atom": 0, "magnetic_order": "none"}, "notes_on_the_results": {"notes": ["Its heat of solution is 1.37 eV, counted from hcp Ru (space group P6_3/mmc). None of the compounds of Ru that were calculated would form first, so the heat at saturation is the same. The higher that is, the less dissolves.", "Relaxing moves the nearest atoms: 12 Au by 0.03 Å inwards on average. By the cell's stress and the host's bulk modulus, each atom of Ru would shrink the crystal by 2.6 Å³, or 15% of a mean atom's volume. The Ru has a moment of 1.83 μB. A real solute's may fluctuate or be screened, which this calculation can't show, and its size and heat depend on it. The cell has a net moment of 1.82 μB, along the solute's.", "Its binding energy with a vacancy of Au at 2.92 Å is −0.15 eV, so they repel. There the Ru moves 0.01 Å away from the empty site. That is counted from the solute and the vacancy in cells of their own, with every cell corrected for its strain.", "With the vacancy, the cell has a net moment of 2.0 μB, which the real crystal may lack, and the binding energy is that of this magnetic state."]}, "run_times": {"this_property": ["Choice of a supercell: 2 s on 16 vCPUs (AMD EPYC).", "r²SCAN single point, 3 runs (1 atom, 8,640 k-points): 40 to 45 s each on 4 vCPUs (AMD EPYC), summing to 2.2 min.", "r²SCAN single point, 4 runs: from 1.7 min (48 atoms, 3×3×3 k-mesh, spin-polarised) to 7.8 min (48 atoms, 180 k-points, spin-polarised) on 16 vCPUs (AMD EPYC), summing to 17 min.", "r²SCAN single point (47 atoms, 180 k-points, spin-polarised): 11 min on 32 vCPUs (AMD EPYC).", "r²SCAN relaxation in a fixed cell, 8 runs (3×3×3 k-mesh): from 40 s (48 atoms, 4 steps) to 6.1 min (47 atoms, spin-polarised, 4 steps) on 16 vCPUs (AMD EPYC), summing to 16 min.", "Together these used 15 vCPU-hours.", "Its runs, timed or not, include those on the perfect crystal, but not any shared ones behind its elements' energies and its competing phases."]}}